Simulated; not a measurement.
{"formula": "CsVOF3", "space_group": "Pbam", "property": "refractive index and optical absorption", "method": {"name": "r²SCAN+U by independent particles, moved to HSE06's gap, without excitons, local fields, phonons or spin–orbit coupling", "program": "dft", "known_error": "We have no test on magnets, and in our tests on 54 other crystals with direct gaps over 1.2 eV, it missed the refractive index measured below the gap by 3% on average."}, "notes": ["In a magnet one shift for all transitions is crude, and those within an ion's own shell, which colour many such crystals, are missing.", "The onsets share the error of HSE06's gap. In our tests on seven magnetic oxides of Ti or V, HSE06's gap was 0.9 to 2.2 eV wider than the measured one.", "The remaining notes are on the crystal's structure and ground state.", "In our tests on five chlorides and bromides, the gap in r²SCAN with a U was up to 1.5 eV too narrow. We have tested no fluoride, whose gap may be several eV too narrow.", "r²SCAN+U can choose the wrong magnetic order, or give one to a crystal that really has none.", "A U can give moments to a compound with one d electron that really has none, as it does the metal SrVO₃, and VO₂, whose ions really pair."], "values": {"refractive_index_at_long_wavelengths": 1.61, "electronic_permittivity": 2.59, "refractive_index_at_589_nm": 1.63, "refractive_index_at_589_nm_by_polarisation": {"along a": 1.73, "along b": 1.61, "along c": 1.54}, "birefringence_at_long_wavelengths": 0.175, "birefringence_at_589_nm": 0.188, "abbe_number": 51, "onset_of_direct_absorption_at_1_per_μm_eV": 4.34, "onset_above_band_gap_eV": 0.0, "onset_of_direct_absorption_at_10_per_μm_eV": 5.76, "direct_absorption_at_589_nm_per_μm": 0, "efficiency_of_an_ideal_solar_cell_0.5_μm_thick_by_direct_absorption_percent": 0.0}, "structure": {"cell": {"a": 9.118, "b": 11.584, "c": 3.909}, "sites": [["Cs", "4g", 0.007, 0.1981, 0], ["V", "4h", 0.1777, 0.5317, 0.5], ["O", "4h", 0.165, 0.9703, 0.5], ["F", "4g", 0.1517, 0.5455, 0], ["F", "4h", 0.0451, 0.3999, 0.5], ["F", "4h", 0.2245, 0.6898, 0.5]], "relaxed_in": "r²SCAN+U (U = 1 eV on V)", "starting_structure": "a measured one from the Crystallography Open Database"}, "ground_state": {"method": "r²SCAN+U", "program": "dft", "energy_above_hull_meV_per_atom": 0, "magnetic_order": "antiferromagnetic"}, "notes_on_the_results": {"notes": ["Every transition is moved up by 1.83 eV, which makes the least direct gap 4.34 eV, as in HSE06. That is also its band gap.", "The transition across r²SCAN+U's least direct gap is forbidden or nearly so: its Kane energy 2|p|²/m is under 0.01 eV. The first transition at that point whose mean Kane energy is 1 eV or more lies 2.72 eV higher.", "Some polarisation reaches 1 per μm at 4.34 eV, and each has done so by 5.42 eV. But they don't all reach it at once until 6.89 eV. By axis, it is first reached at 4.34 eV along a, 4.35 eV along b and 5.42 eV along c.", "Up to 11 eV, the mean ε₂, smoothed, has 5 peaks, of which the lowest in energy and the most prominent are 0.25 at 5.8 eV, 2.9 at 7.1 eV, 2.3 at 8.0 eV and 2.9 at 9.3 eV."]}, "run_times": {"this_property": ["HSE06 single point with band energies (48 atoms, 12 k-points, bands at 4 k-points, spin-polarised): 1.8 min on 32 vCPUs (AMD EPYC).", "r²SCAN+U single point with independent-particle optics, 2 runs (48 atoms, 48 k-points, spin-polarised): 2.1 min (1 k-point for the optics, 121 empty bands) and 1.9 h (205 empty bands) on 16 vCPUs (AMD EPYC).", "Together these used 31 vCPU-hours."]}}